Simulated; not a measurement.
{"formula": "La6In2Sb", "space_group": "P-62m", "property": "magnetic ground state among collinear orders", "method": {"name": "r²SCAN", "program": "dft", "known_error": "On metals with no moment on V to Ni or in an f shell in our tests, it told rightly whether a magnet has a net moment or is an antiferromagnet in 4 of 7, gave moments to 7 of 18 that have no magnetic order, and made weak magnets' moments several times too large. Its competing phases and elements may have used any of our builds. Put on one zero, their energies agreed within 0.13 meV per atom in nine of ten, but about one magnetic run in fifty ended in another state."}, "notes": ["The moments are spins alone, and a site's is that within a sphere whose radius is about 0.4 of its atom's shortest bond.", "A label such as La1 counts that element's sites, in the structure's order.", "The values with spin–orbit coupling rest on a further run, with no atom moved and the spins started along c. All the others leave it out.", "The polarisation is averaged over about 0.1 eV.", "r²SCAN can give a metal moments that are too large, or that the real one lacks, and can choose the wrong order."], "caution": "Some of these results are doubtful; see the notes after them.", "structure": {"cell": {"a": 8.863, "c": 4.616}, "sites": [["La", "3f", 0.2662, 0, 0], ["La", "3g", 0.6022, 0, 0.5], ["In", "2c", "1/3", "2/3", 0], ["Sb", "1b", 0, 0, 0.5]], "relaxed_in": "r²SCAN", "starting_structure": "a calculated one from the Alexandria database"}, "values": {"magnetic_order": "ferromagnetic", "kind_of_order_is_decided_in_this_method": true, "net_moment_μB_per_formula_unit": 5.04, "magnetisation_T": 0.19, "site_moments_μB": {"La1": 0.34, "La2": 0.42, "In": -0.1}, "spin_polarisation_at_fermi_level_percent": 75, "with_spin_orbit": {"sizes_of_spin_moments_μB": {"La": 0.38}, "net_spin_moment_μB_per_formula_unit": 5.03}, "without_it_on_the_same_k_points": {"sizes_of_spin_moments_μB": {"La": 0.38}, "net_spin_moment_μB_per_formula_unit": 5.03}, "list_of_orders": [{"order": "parallel spins", "energy_meV_per_magnetic_atom": 0}, {"order": "spins opposed in 2/3 of the La1–La2 pairs at 3.77 Å, none of the La2–La2 pairs at 4.62 Å and 2/3 at 4.70 Å", "energy_meV_per_magnetic_atom": 19.9}, {"order": "another order (0.3 μB on only 1/6 of the La)", "energy_meV_per_magnetic_atom": 24}, {"order": "spins opposed in all of the La1–La2 pairs at 3.77 Å, none of the La2–La2 pairs at 4.62 Å and 2/3 at 4.70 Å (0.3 μB on only 2/3 of the La)", "energy_meV_per_magnetic_atom": 31}]}, "ground_state": {"method": "r²SCAN", "program": "dft", "energy_above_hull_meV_per_atom": 30}, "notes_on_the_results": {"notes": ["By their coarse meshes of k-points, the list's energies can be several meV off.", "This is the lowest state found from 11 collinear starts. The list's distances and energies, per La, are from rougher runs with fewer k-points, on the structure relaxed from parallel spins. With the two compared states relaxed and with the full k-points, the best other state lies 18.9 meV per La higher. The list leaves out further states, from +25 up."]}}